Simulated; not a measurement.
{"formula": "Sr2InRuO6", "space_group": "P2_1/c", "property": "Mössbauer parameters", "of": {"nucleus": "99Ru"}, "method": {"name": "r²SCAN", "program": "dft", "known_error": "In our tests its isomer shifts missed 11 measured ones by 0.06 mm/s on average, of a range of 1.9."}, "notes": ["The parameters are for atoms at rest. Velocities are for the γ ray of 89.4 keV. The coupling is eQVzz, for the excited level's tabulated quadrupole moment Q of +231 mb (Stone, IAEA, INDC(NDS)-0833, 2021).", "The hyperfine field rests on the calculated magnetic order, leaves out its orbital and dipolar parts, which can be as large, and isn't given as a value. In our tests on two oxides, with parallel spins, it was 0.9 and 2.9 times the measured one.", "The isomer shift is against Ru metal, from the density at the nucleus by a straight line that is fitted to the measured shifts of 11 sites. Four of those are complex ions, which we calculated in salts of our own choice. We haven't compared this nucleus's calculated couplings with measured ones.", "Spin–orbit coupling is left out, which can move the gradients at and beside In. In our tests it moved some heavy elements' by next to nothing, and Bi's in Bi₂Se₃ by over half.", "The gradients are those of the magnetic state, whose order, uneven filling of the orbitals or slight distortion can give a site a gradient or an asymmetry that the structure's symmetry forbids.", "The gradient at Ru depends on how its open d shell is filled, which spin–orbit coupling, left out here, can change. In our tests on four salts of Fe with nearly degenerate d orbitals, the splittings were mostly 1.6 to 3 times too large.", "Where the asymmetry is near 1, the signs and Vzz's axis say little.", "A range runs over a site's atoms, which the magnetic state makes differ.", "The remaining notes are on the crystal's structure and ground state.", "r²SCAN can choose the wrong magnetic order, or give one to a crystal that really has none."], "caution": "The crystal's structure or ground state is in some doubt; see the notes after the results.", "structure": {"cell": {"a": 5.689, "b": 5.7, "c": 9.83, "beta": 125.15}, "sites": [["Sr", "4e", 0.2563, 0.0308, 0.7503], ["In", "2a", 0, 0, 0], ["Ru", "2d", 0.5, 0, 0.5], ["O", "4e", 0.1938, 0.0133, 0.262], ["O", "4e", 0.2639, 0.7054, 0.0352], ["O", "4e", 0.3333, 0.2274, 0.0365]], "relaxed_in": "r²SCAN", "starting_structure": "a calculated one from the Alexandria database"}, "values": {"sites": {"Ru": {"isomer_shift_mm_per_s": 0.04, "quadrupole_coupling_mm_per_s": 0.03, "Vzz_1e21_V_per_m2": {"from": 0.33, "to": 0.38}, "asymmetry": {"from": 0.83, "to": 1.0}, "contact_hyperfine_field_T": null}}}, "ground_state": {"method": "r²SCAN", "program": "dft", "energy_above_hull_meV_per_atom": 0, "magnetic_order": "antiferromagnetic"}, "notes_on_the_results": {"notes": ["At Ru the asymmetry is so near 1 that the quadrupole coupling and Vzz have no sign.", "At Ru the calculation gives a contact hyperfine field of size 50.0 T.", "By Löwdin's projections, Ru's d orbitals hold 5.94 electrons, and dxy + dx²−y² − (dxz + dyz)/2 − dz² is −0.01, with z along the axis of Vzz. These counts move charge from anions to cations, so they compare only between sites with like neighbours, and to about 0.03 electron. A positive imbalance makes Vzz more positive, but uneven p orbitals, which aren't counted, often outweigh it.", "The remaining notes are on the crystal's structure and ground state.", "Without a U, the gap in r²SCAN of a compound with moments on an open d shell can be several times too narrow.", "The ground state leaves out spin–orbit coupling, which is strong on Ru, and can change or remove the moments, and with them the order and any gap."]}, "run_times": {"this_property": ["r²SCAN single point with electric field gradients (40 atoms, 96 k-points, spin-polarised): 65 s on 16 vCPUs (AMD EPYC).", "r²SCAN single point (40 atoms, 96 k-points, spin-polarised): 91 s on 16 vCPUs (AMD EPYC).", "Together these used 42 vCPU-minutes."]}}